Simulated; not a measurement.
{"material": "amorphous SiO₂/largely crystalline HfO₂ with an oxide layer of 75% Na and 25% Tb", "family": "dipole layers between amorphous silica and largely crystalline hafnia", "design": {"dopant": "Na", "codopant": "Tb", "share": 25}, "added_cations_1e14_per_cm2": {"Na": 5.44, "Tb": 1.81}, "method": "Learned potentials made this structure. NEP89 quenched the two films, and PET-MAD relaxed them, and then, with every mass set to 25 u, melted the middle of the stack at 5000 K, held it at 3200 K for 4.5 ps, cooled it to 1400 K in 9 ps and then to 100 K, and relaxed it. r²SCAN in our DFT code at 500 eV (PAW, Γ point, dipole correction) then relaxed it for up to 12 steps, towards 0.12 eV/Å. Atoms tagged 0 stayed where the potentials put them, and those tagged 2 moved as one body. The undoped stacks' and crystalline oxides' values were calculated beforehand in our DFT code, with the same PAW files. A threshold shift is the vacuum step of a blank, which is the same stack with a layer of HfO₂, less this stack's. The learned potential is poor for open 4f shells, so it melted Y in place of Tb, and only the DFT relaxation tells the two apart. There Tb is trivalent, with its 4f electrons held in the core, so their levels are left out of the gap.", "check_against_measurements": "This method missed its check: for six elements, differences between mean shifts were 0.32 V off, where 0.25 was allowed and predicting no change gives 0.44. That supports a large change's direction, and not its size. The other quantities are unchecked. No measured shift was compared for Na. No measured shift was compared for Tb.", "limits": "There is no silicon channel, gate metal or fixed charge, and the layer was put at the interface by hand. The potentials have no explicit long-range electrostatics. PET-MAD's energies favour large dipoles more than r²SCAN's do, so it probably exaggerates differences between layers. The slab's free faces can set its gap. The melt's height is fixed by an assumed volume for each oxide, which the added thickness mostly repeats.", "note": "This is one small glass. Its step scatters from glass to glass by 0.6 to 1.2 V, depending on the layer, so only the mean of many is a prediction. A state's shares are as our DFT code divides it among the atoms, and another division would give other shares.", "caution": "Some of these results are doubtful; see the notes after them.", "zero_of_the_shifts": "The blank only adds HfO₂ to HfO₂, which should shift nothing, yet its vacuum step lies 0.26 ± 0.05 V from that of the stack with no layer, for an unknown cause. So the zero of these shifts is unsure by about that much, and those from the blank were mostly more negative than the measured ones.", "threshold_shift_of_all_cells_V": {"mean": -1.317, "standard_error": 0.083, "cells": 126, "mean_from_the_stack_with_no_layer": -1.059}, "r2SCAN": {"vacuum_step_hafnia_less_silica_eV": 0.805, "slab_gap_eV": 3.418, "highest_filled_state_shares": {"O": 0.95, "Si": 0.0, "Hf": 0.04, "Na": 0.0, "Tb": 0.0}, "lowest_empty_state_shares": {"O": 0.63, "Si": 0.32, "Hf": 0.0, "Na": 0.04, "Tb": 0.0}, "threshold_shift_V": -2.355, "largest_force_left_eV_per_angstrom": 0.12, "dopants": {"Na": {"effective_coordination_number": 4.22, "oxygen_bond_angstrom": 2.376, "share_of_its_oxygens_on_Si": 0.54, "share_of_its_oxygens_on_Hf": 0.58}, "Tb": {"effective_coordination_number": 5.79, "oxygen_bond_angstrom": 2.301, "share_of_its_oxygens_on_Si": 0.18, "share_of_its_oxygens_on_Hf": 0.82}}, "Si_O_Si_bridges": 44, "oxygens_on_one_Si": 8, "O_O_bonds": 0}, "structure_from_the_learned_potentials": {"cell_angstrom": [10.5, 10.5, 28.0], "elements": "O O Si O O O O O O O Si O O O Si Si O O Si Si O O Si Si O O Si O Si Si O Si Si Si Si Si O Si Si O Si O Si O O O O O Si O O O O O O Si O O O O O O O Si O O Si O O O O O Hf O O Hf O O O O O Hf Hf Hf O Hf O O O O Hf O O O Hf O O Hf Hf O O O O O O O Hf O O O Hf Hf Hf O O O O O O O O Hf O O O Hf Hf Hf O Hf O Hf O O Hf O O O O Hf Hf Hf O O O O Na O O Na Na Na O O Tb Na Na Tb", "tags": "01011101001011010000100101111100011100000000010100001111011111011111100021121221221111222221221111221121121221112112212122112112122221121122122111111111111111", "positions_angstrom": [[8.918, 8.432, 8.214], [3.535, 10.399, 12.482], [9.775, 1.052, 6.981], [7.606, 9.988, 9.899], [9.574, 8.528, 10.739], [5.532, 0.72, 10.954], [4.837, 8.443, 7.812], [0.153, 6.225, 12.535], [6.283, 1.078, 8.428], [0.777, 1.049, 6.393], [5.826, 7.286, 10.972], [5.702, 6.305, 5.384], [1.105, 9.725, 9.489], [4.83, 6.689, 9.8], [7.134, 6.383, 6.256], [0.397, 9.409, 10.946], [3.78, 4.45, 5.129], [2.109, 9.531, 5.268], [1.842, 8.138, 6.11], [5.511, 2.351, 7.783], [5.191, 10.442, 15.059], [2.535, 3.349, 7.083], [4.111, 5.93, 5.78], [8.252, 3.619, 10.304], [6.579, 3.515, 7.56], [1.684, 0.685, 15.438], [0.696, 0.822, 9.601], [3.94, 4.026, 11.898], [9.627, 4.658, 15.419], [8.321, 8.578, 9.726], [4.159, 5.885, 7.404], [8.142, 3.76, 7.282], [2.794, 3.078, 8.652], [10.431, 4.601, 12.486], [2.641, 4.568, 11.253], [1.554, 7.09, 12.583], [8.94, 2.442, 6.681], [2.239, 0.499, 5.967], [9.228, 8.556, 6.624], [8.087, 7.658, 5.854], [5.133, 6.892, 8.247], [8.111, 5.044, 6.257], [3.501, 2.99, 5.818], [4.367, 2.756, 8.851], [4.866, 2.257, 6.308], [2.471, 6.241, 11.464], [2.849, 6.98, 5.461], [6.931, 4.417, 10.786], [3.508, 9.333, 8.142], [3.264, 0.193, 7.248], [6.653, 6.576, 7.798], [2.259, 8.384, 7.679], [7.28, 7.456, 10.265], [1.296, 8.581, 11.956], [1.321, 3.938, 11.957], [4.399, 10.024, 11.209], [0.204, 7.961, 6.166], [2.458, 4.389, 9.581], [7.822, 2.051, 10.357], [5.802, 6.252, 12.212], [5.236, 8.658, 11.513], [2.301, 7.342, 13.967], [8.663, 4.085, 8.793], [6.805, 0.862, 9.954], [3.695, 9.736, 9.709], [9.424, 3.934, 11.372], [6.701, 4.84, 12.333], [1.84, 1.894, 9.262], [8.03, 5.46, 13.017], [9.102, 10.183, 6.372], [2.8, 1.732, 5.036], [9.939, 0.973, 8.601], [10.401, 7.99, 22.538], [1.616, 5.13, 19.325], [1.604, 10.448, 19.295], [6.9, 2.742, 22.54], [5.269, 7.858, 18.571], [1.653, 4.035, 22.912], [3.4, 1.266, 21.15], [6.922, 10.202, 17.32], [10.399, 9.241, 20.954], [3.4, 2.74, 22.538], [6.437, 3.96, 15.395], [10.474, 8.967, 18.901], [8.41, 3.617, 15.587], [7.512, 6.896, 14.36], [8.651, 1.596, 22.964], [3.4, 6.517, 21.152], [6.902, 6.516, 21.152], [8.649, 9.285, 22.912], [8.651, 5.404, 21.439], [9.136, 6.217, 15.302], [10.401, 6.519, 21.148], [1.649, 1.594, 22.962], [6.994, 9.774, 15.248], [8.693, 7.97, 18.777], [10.354, 10.122, 17.293], [0.083, 3.983, 18.677], [3.401, 7.991, 22.539], [5.15, 1.594, 22.964], [4.925, 2.853, 18.781], [8.599, 10.491, 19.324], [10.4, 1.268, 21.151], [5.123, 2.69, 15.805], [3.708, 8.119, 16.476], [5.151, 6.844, 22.964], [5.11, 6.718, 16.852], [6.9, 9.24, 20.955], [10.4, 3.992, 20.958], [6.89, 7.881, 16.129], [6.94, 8.995, 18.923], [8.659, 0.951, 17.455], [6.902, 7.989, 22.539], [3.32, 0.051, 17.362], [8.715, 4.743, 19.176], [5.146, 4.035, 22.912], [8.647, 4.036, 22.914], [6.577, 5.097, 17.192], [6.901, 1.267, 21.152], [3.664, 5.372, 17.122], [8.653, 6.844, 22.964], [5.15, 0.154, 21.439], [1.658, 7.986, 18.489], [10.366, 4.102, 14.046], [3.4, 3.991, 20.954], [3.439, 4.227, 18.744], [6.696, 3.97, 18.861], [1.649, 0.155, 21.437], [5.165, 5.28, 19.407], [5.15, 5.405, 21.44], [5.15, 9.285, 22.912], [8.649, 0.156, 21.439], [6.9, 3.99, 20.956], [7.587, 8.695, 13.668], [1.482, 1.001, 17.41], [1.648, 9.285, 22.91], [8.424, 0.653, 15.458], [7.279, 2.338, 17.851], [3.4, 9.239, 20.955], [10.4, 2.74, 22.54], [3.433, 9.031, 18.655], [1.65, 5.405, 21.44], [1.649, 6.844, 22.964], [5.166, 10.315, 19.331], [0.046, 4.744, 16.773], [2.093, 2.836, 18.079], [2.124, 6.631, 9.212], [0.184, 0.558, 11.178], [5.756, 5.906, 14.931], [8.518, 6.303, 17.471], [1.809, 6.602, 16.558], [3.968, 5.664, 13.588], [6.193, 3.708, 13.343], [10.192, 2.155, 17.941], [3.174, 9.668, 14.815], [10.292, 1.478, 14.327], [4.595, 2.112, 12.931], [5.213, 1.227, 17.401]]}, "structure_after_r2SCAN": {"cell_angstrom": [10.5, 10.5, 28.0], "elements": "O O Si O O O O O O O Si O O O Si Si O O Si Si O O Si Si O O Si O Si Si O Si Si Si Si Si O Si Si O Si O Si O O O O O Si O O O O O O Si O O O O O O O Si O O Si O O O O O Hf O O Hf O O O O O Hf Hf Hf O Hf O O O O Hf O O O Hf O O Hf Hf O O O O O O O Hf O O O Hf Hf Hf O O O O O O O O Hf O O O Hf Hf Hf O Hf O Hf O O Hf O O O O Hf Hf Hf O O O O Na O O Na Na Na O O Tb Na Na Tb", "tags": "01011101001011010000100101111100011100000000010100001111011111011111100021121221221111222221221111221121121221112112212122112112122221121122122111111111111111", "positions_angstrom": [[8.918, 8.432, 8.214], [3.472, 10.379, 12.425], [9.775, 1.052, 6.981], [7.603, 9.973, 9.876], [9.586, 8.528, 10.725], [5.531, 0.685, 10.95], [4.837, 8.443, 7.812], [0.17, 6.193, 12.357], [6.283, 1.078, 8.428], [0.777, 1.049, 6.393], [5.819, 7.269, 10.978], [5.702, 6.305, 5.384], [1.103, 9.73, 9.452], [4.829, 6.684, 9.791], [7.134, 6.383, 6.256], [0.42, 9.391, 10.918], [3.78, 4.45, 5.129], [2.109, 9.531, 5.268], [1.842, 8.138, 6.11], [5.511, 2.351, 7.783], [5.203, 10.378, 14.804], [2.535, 3.349, 7.083], [4.111, 5.93, 5.78], [8.231, 3.583, 10.279], [6.579, 3.515, 7.56], [1.663, 0.675, 15.151], [0.696, 0.823, 9.602], [3.97, 3.964, 11.867], [9.69, 4.599, 15.233], [8.318, 8.564, 9.732], [4.159, 5.885, 7.404], [8.142, 3.76, 7.282], [2.794, 3.078, 8.652], [10.47, 4.566, 12.344], [2.7, 4.548, 11.202], [1.57, 7.037, 12.512], [8.94, 2.442, 6.681], [2.239, 0.499, 5.967], [9.228, 8.556, 6.624], [8.087, 7.658, 5.854], [5.133, 6.892, 8.247], [8.111, 5.044, 6.257], [3.501, 2.99, 5.818], [4.367, 2.756, 8.851], [4.866, 2.257, 6.308], [2.542, 6.21, 11.44], [2.849, 6.98, 5.461], [6.899, 4.39, 10.68], [3.508, 9.333, 8.142], [3.264, 0.193, 7.248], [6.653, 6.576, 7.798], [2.259, 8.384, 7.679], [7.272, 7.449, 10.261], [1.346, 8.53, 11.871], [1.343, 3.908, 11.79], [4.386, 10.01, 11.197], [0.204, 7.961, 6.166], [2.505, 4.419, 9.529], [7.823, 2.015, 10.346], [5.774, 6.186, 12.169], [5.2, 8.631, 11.508], [2.262, 7.262, 13.922], [8.663, 4.085, 8.793], [6.795, 0.839, 9.955], [3.686, 9.737, 9.696], [9.44, 3.855, 11.298], [6.675, 4.77, 12.244], [1.832, 1.903, 9.258], [8.035, 5.389, 12.861], [9.102, 10.183, 6.372], [2.8, 1.732, 5.036], [9.939, 0.973, 8.601], [10.441, 7.89, 22.227], [1.672, 5.036, 19.024], [1.635, 10.37, 18.98], [6.941, 2.642, 22.229], [5.322, 7.763, 18.401], [1.694, 3.935, 22.601], [3.441, 1.167, 20.84], [6.945, 10.15, 17.018], [10.439, 9.142, 20.643], [3.441, 2.641, 22.227], [6.501, 3.792, 15.25], [10.506, 8.902, 18.594], [8.514, 3.52, 15.33], [7.514, 6.784, 14.242], [8.691, 1.496, 22.654], [3.441, 6.418, 20.842], [6.942, 6.417, 20.841], [8.689, 9.185, 22.601], [8.691, 5.305, 21.129], [9.192, 6.153, 15.116], [10.442, 6.419, 20.838], [1.69, 1.494, 22.652], [6.992, 9.684, 14.98], [8.732, 7.911, 18.487], [10.361, 10.05, 16.974], [0.131, 3.869, 18.435], [3.441, 7.891, 22.229], [5.19, 1.495, 22.653], [4.972, 2.743, 18.528], [8.615, 10.448, 19.001], [10.44, 1.168, 20.841], [5.028, 2.638, 15.519], [3.793, 7.986, 16.342], [5.192, 6.745, 22.653], [5.172, 6.537, 16.758], [6.94, 9.14, 20.645], [10.44, 3.892, 20.647], [6.891, 7.804, 15.959], [6.981, 8.922, 18.618], [8.674, 0.882, 17.113], [6.942, 7.89, 22.228], [3.298, -0.08, 17.0], [8.754, 4.621, 18.906], [5.187, 3.936, 22.602], [8.687, 3.937, 22.603], [6.702, 5.009, 16.959], [6.941, 1.168, 20.842], [3.692, 5.213, 16.808], [8.693, 6.744, 22.654], [5.191, 0.054, 21.128], [1.672, 7.901, 18.215], [10.487, 4.078, 13.889], [3.441, 3.891, 20.644], [3.467, 4.098, 18.459], [6.74, 3.837, 18.584], [1.69, 0.055, 21.126], [5.209, 5.202, 19.045], [5.191, 5.305, 21.129], [5.19, 9.185, 22.602], [8.689, 0.056, 21.128], [6.94, 3.89, 20.646], [7.535, 8.536, 13.435], [1.475, 0.93, 17.118], [1.689, 9.186, 22.6], [8.427, 0.554, 15.116], [7.258, 2.309, 17.37], [3.441, 9.14, 20.644], [10.441, 2.641, 22.229], [3.472, 8.922, 18.351], [1.69, 5.305, 21.129], [1.69, 6.745, 22.654], [5.177, 10.237, 19.006], [0.113, 4.691, 16.571], [2.12, 2.725, 17.816], [2.106, 6.652, 9.247], [0.21, 0.537, 11.178], [5.801, 5.741, 14.792], [8.614, 6.193, 17.284], [1.842, 6.485, 16.345], [3.909, 5.499, 13.673], [6.271, 3.565, 13.2], [10.196, 2.082, 17.631], [3.152, 9.588, 14.713], [10.298, 1.44, 13.99], [4.514, 2.045, 13.143], [5.198, 1.124, 17.103]]}, "notes_on_the_results": {"known_limit": "Where our DFT code holds a lanthanide's 4f shell in the core, it uses pslibrary's PAW files with an added f projector. That projector was set by agreement with VASP, so a repeat in VASP isn't wholly independent. "}, "run_times": ["melt and quench of 2 cells with the learned potential PET-MAD, 64 runs (158 atoms): 2,491 to 6,196 s each on 4 vCPUs (AMD EPYC, Intel Xeon).", "r²SCAN relaxation in our DFT code, 127 runs (158 atoms): 100 to 1,220 s each on 16 vCPUs (AMD EPYC, Intel Xeon).", "HSE06 single point in our DFT code, 4 runs (158 atoms): 748 to 918 s each on 16 vCPUs (Intel Xeon)."]}